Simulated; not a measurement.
{"formula": "CaTiIrO6", "space_group": "P-31c", "property": "Bader charges", "method": {"name": "r²SCAN, with Bader's analysis of the density", "program": "our DFT code", "known_error": "In our tests on over 100 crystals, our DFT code's and VASP's mean charges of an element differed by 0.01 e in the median, and by about 0.3 e at most, in perchlorates, where our DFT code's match a calculation with all the electrons."}, "notes": ["A Bader charge is not an oxidation state: in a salt it's usually smaller, and in an alloy it also counts how the atoms share the space.", "Our own script averages the atoms' charges, and gives any maximum of the density on a bond between two like atoms of a non-metal or metalloid to those atoms.", "The values leave out spin–orbit coupling.", "The remaining notes are on the crystal's structure and ground state.", "With spin–orbit coupling a gap in r²SCAN is usually too narrow, so it needn't be nearer the real one than the gap without.", "The magnetic orders were compared without spin–orbit coupling, which is strong on Ir, and can change which is lowest.", "r²SCAN can choose the wrong magnetic order, or give one to a crystal that really has none."], "caution": "The crystal's structure or ground state is in some doubt; see the notes after the results.", "structure": {"cell": {"a": 5.121, "c": 10.014}, "sites": [["Ca", "2b", 0, 0, 0], ["Ti", "2c", "1/3", "2/3", 0.25], ["Ir", "2d", "2/3", "1/3", 0.25], ["O", "12i", 0.0049, 0.3695, 0.6443]], "relaxed_in": "r²SCAN", "starting_structure": "a calculated one from the Alexandria database"}, "values": {"mean_charges_e": {"Ca": 1.67, "Ti": 2.34, "Ir": 2.3, "O": -1.05}, "mean_basin_volumes_Å3": {"Ca": 12.2, "Ti": 6.8, "Ir": 10.6, "O": 14.0}}, "ground_state": {"method": "r²SCAN", "program": "our DFT code", "energy_above_hull_meV_per_atom": 39, "magnetic_order": "antiferromagnetic", "kind_of_order_is_decided_in_this_method": false}, "notes_on_the_results": {"notes": ["The remaining notes are on the crystal's structure and ground state.", "The magnetic order is undecided, since the states that were compared may fill their orbitals differently.", "The ground state's band edges weren't searched for again with spin–orbit coupling, so its gap with that may be too wide.", "Without a U, the gap in r²SCAN of a compound with moments on an open d shell can be several times too narrow."]}, "run_times": {"this_property": ["Our DFT code, r²SCAN single point with Bader charges (36 atoms, 90 k-points, spin-polarised): 66 s on 16 vCPUs (AMD EPYC)."]}}